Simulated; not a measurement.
{"formula": "LaCo2Al", "space_group": "P6_3/mmc", "property": "optical response and colour of a metal", "method": {"name": "r²SCAN", "program": "dft", "known_error": "In our tests on 21 metals, its reflectance near 633 nm missed the measured one by 4 percentage points in the median, but by 19 to 28 in copper, TiN and AuAl₂, and in an earlier test by 38 in VN."}, "notes": ["The spectrum is that of independent particles, without local fields or spin–orbit coupling. The free electrons' damping isn't calculated, but taken as 0.1 eV. The transitions between bands are smeared by 0.1 eV, and their lifetimes, which would smooth peaks and dips, are left out.", "A reflectance is a flat surface's at normal incidence, and the colour is that of its mirror reflection in daylight. They and ε are means over polarisations. The film is free-standing and has that mean ε, and the sunlight is AM1.5G. The sphere is far smaller than the wavelength, and a value for a range is a mean over photon energy. The dip is the lowest clear local minimum from 390 to 750 nm, and its place is only rough.", "These are the figures of the magnetic order that is given, and can change much with that order. The plasma energy and colour can be far off if the moments are false. r²SCAN misplaces the f levels of La, so the transitions from or to them are unreliable.", "The lowest plasmon is taken as the first energy at which ε₁ rises through zero with an ε₂ under 2, or under 5 if that zero is sharp. The strongest peak of energy loss can lie far higher. Over 8 eV ε₁ often grazes zero, so the plasmon can be many eV wide, and another zero could have counted. Its energy hasn't been tested against measurement.", "The remaining notes are on the crystal's structure and ground state.", "r²SCAN puts the magnetic metals Cr, Fe and Co too low in energy beside many of their compounds, so one that has been made can seem unstable, most of all where that element is among its competing phases.", "r²SCAN can give a metal moments that are too large, or that the real one lacks, and can choose the wrong order."], "values": {"unscreened_plasma_energy_of_free_electrons_eV": 3.83, "least_unscreened_plasma_energy_over_polarisations_eV": 3.2, "polarisation_of_plasmon_and_onset": "across c", "lowest_plasmon_eV": 12.54, "interband_onset_eV": null, "reflectance_percent": {"450 nm": 45, "550 nm": 52, "633 nm": 61, "650 nm": 62}, "permittivity_at_633_nm": {"ε1": -6.7, "ε2": 17}, "dip_in_reflectance": {"wavelength_nm": 440, "reflectance_percent": 44}, "interband_ε2": {"0.5 eV": 30, "0.75 eV": 40, "1 eV": 37, "1.25 eV": 38, "1.5 eV": 23, "2 eV": 15, "3 eV": 13, "5 eV": 5.9}, "plasmonic_quality_−ε1/ε2_at_633_nm": 0.4, "colour_CIELAB": {"L*": 78, "a*": 3, "b*": 8, "C*": 8}, "sunlight_absorbed_by_an_opaque_piece_percent": 41, "daylight_through_a_10_nm_film_percent": 32, "width_of_hyperbolic_range_eV": 0.0, "absorption_of_a_small_sphere_in_water_um2_per_um3": {"400 to 700 nm": 20, "700 to 1350 nm": 4.8}, "mean_interband_ε2_from_800_to_2500_nm": 35}, "structure": {"cell": {"a": 4.215, "c": 10.293}, "sites": [["La", "2c", "1/3", "2/3", 0.25], ["Co", "4f", "1/3", "2/3", 0.5168], ["Al", "2a", 0, 0, 0]], "relaxed_in": "r²SCAN", "starting_structure": "a calculated one from the Alexandria database"}, "ground_state": {"method": "r²SCAN", "program": "dft", "energy_above_hull_meV_per_atom": 87, "magnetic_order": "ferromagnetic"}, "notes_on_the_results": {"notes": ["The free electrons' plasma energy is 3.83 eV (4.1 across c and 3.2 along c). The plasmon is given for light polarised across c, where the crystal conducts best. That polarisation's ε₁ first rises through zero at 0.82 eV, but with an ε₂ of 40 that is too damped to count as a plasmon. The lowest zero that is sharp, or has little loss, is the plasmon at 12.54 eV.", "Up to 8 eV, the mean ε₂ of the transitions between bands has local peaks of 41 at 0.7 eV and 14 at 3.1 eV. For light polarised across c, the ε₂ of the transitions between bands is already over 1 at 0.3 eV, the lowest energy that is looked at, so no onset is given. A clear window, in which it stays under 1 just above the plasmon, is looked for only where the plasmon lies under 5 eV.", "At 633 nm, depending on the polarisation, it reflects 63% across c and 57% along c, a contrast of 6 points.", "The absorption of a small sphere of it in water has no strong, clear peak between 0.5 and 5 eV, but rises to 74 μm² per μm³ by 5 eV. The sphere's plasmon needs ε₁ near −3.5 and a small ε₂.", "From 2.19 eV to 3.08 eV, ε₁ is negative for one polarisation and positive for another, and that is the widest of several such stretches. But to count as hyperbolic it has to be larger in size than ε₂ in both, and no such range is 0.05 eV wide. Within that stretch it comes nearest at 2.68 eV, where ε is −3.3 + 9.4i across c and 3.9 + 12i along c."]}, "run_times": {"this_property": ["r²SCAN single point with independent-particle optics (8 atoms, 864 k-points, 142 bands, k·p interpolation between the k-points, spin-polarised): 4.4 min on 4 vCPUs (Intel Xeon)."]}}